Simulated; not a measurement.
{"material": "Zr2InC", "space_group": "P6_3/mmc (194)", "method": "Plane-wave PAW DFT in our DFT code, on a perfect, fully ordered crystal, which may really be disordered, or stable only at another pressure or temperature. The main method, r²SCAN, relaxed it at 0 K within its space group, and searched its primitive cell for a lower electronic or magnetic state. Its Fermi surface is in r²SCAN, PBEsol, LAK (the meta-GGA of Lebeda, Aschebrock and Kümmel), HSE06 and r²SCAN with spin–orbit coupling, all from that structure and any moments, with no further search. Spin–orbit coupling is left out unless it's named. The interpolated bands were cut into sheets at a row of energies, for a thermal mean at 295 K, and Chambers's formula was summed over the electrons' semiclassical orbits on them, without magnetic breakdown. Except in any section on phonons, the scattering isn't calculated. Every state is assumed to have either the same mean free path λ or the same relaxation time, whose size then cancels from the weak-field Hall coefficient.", "definitions": "The Hall tensor R is that of E = (R B) × J, and is negative for electrons. Its mean is a third of its trace. The Hall density is 1/|eR|, from that mean, and counts the carriers only for a single round pocket. ρλ is the resistivity times an equal path, and its mean is that of the mean conductivity. The Hall mobility is the size of the mean R over the mean resistivity, so in an anisotropic metal it mixes directions. It's left out where the anisotropy is extreme, or puts it above the mobility for every choice of axes. The ballistic conductance is per area of the named plane. x lies along a, y in the plane of a and b, and z at right angles to both.", "tests": "Our tests, as shares of a Hall tensor's largest component (or of 0.5e-10 m³/C, if that is more), for assumed scattering: in the main method, finer meshes and sheets moved about 4,000 metals' tensors at 0 K by a median 0.3%, about one in 100 by over 10%, and the worst by 56%. Our own sum over the triangles stands in for the orbits where the usual sheets failed, where ρλ differs over tenfold between directions, or where the tensors at 0 and 295 K lie very far apart. In PBEsol, VASP with BoltzTraP2 repeated 131 cells of up to 8 atoms within a median 2.5% for equal paths and 5% for equal times, though a tenth were over about 20% off, and the worst 73%. The finer settings moved the mean transverse magnetoresistance at 100 T nm by a median 0.3% of itself and up to 20%, where it's over 0.001%. HSE06's k-mesh is twice as coarse as the others', and neither it nor the phonons' meshes were tested.", "lab_check": "Our Hall coefficients missed their lab check, which was fixed beforehand for equal paths. In 15 nonmagnetic compounds at room temperature, two of them silicides and none an aluminide, the main method's differed from the measured ones by a median 59%, with one sign wrong, and 5 of 14 elements' signs were wrong too. For equal times the compounds' differed by 57%, with no sign wrong. With the phonons' own scattering they differed by 39%, with no sign wrong, in the 14 that gave a value. Most of the measurements are of films or were read off figures, and three doubtful ones were left out. Other studies of three of our worst misses, which we looked for only afterwards, differ from those used by up to tenfold and lie nearer to ours, so these figures may overstate our errors up to twofold.", "series": ["Crystals in P6_3/mmc with 2 C, 2 In and 4 X in the primitive cell: Hall coefficients", "Crystals in P6_3/mmc with 2 C, 4 Zr and 2 X in the primitive cell: Hall coefficients"], "doubts": ["Some of these results are doubtful; see the notes after them."], "with_the_phonons'_scattering": {"method": "The linearised Boltzmann equation was solved at 295 K, at each functional's own 0 K lattice and without spin–orbit coupling, with harmonic phonons and their couplings from density-functional perturbation theory. It leaves out thermal expansion, anharmonicity, defects and all other scattering. The mean free path is ρλ over the resistivity, averaged over three axes.", "by_method": {"r²SCAN": {"Hall_coefficient_1e-10_m3_C": {"field along a": -0.075, "field along c": 2.87, "mean": 0.905}, "resistivity_uohm_cm": {"along a": 11.0, "along c": 61.9, "mean": 15.2}, "mean_free_path_nm": 13.9, "Hall_mobility_cm2_V_s": 6.0, "cell_lengths_A": [3.363, 3.363, 15.037]}}, "the_resistivity's_lab_check": "This method missed its lab check. At room temperature the main method differed from the measured phonon-limited resistivities of 10 compounds by a factor of 1.6 on average (7 too low). Studies of one compound can differ by 70%. It differed from 16 less certain values, most of which include defects' resistance, by a factor of 1.9 on average (15 too low)."}, "Hall_coefficient_at_295_K_for_assumed_scattering_1e-10_m3_C": {"r²SCAN": {"equal_mean_free_paths": {"field along a": -0.218, "field along c": 4.27, "mean": 1.28}, "equal_relaxation_times": {"field along a": -4.05, "field along c": 2.41, "mean": -1.9}}, "PBEsol": {"equal_mean_free_paths": {"field along a": 1.64, "field along c": 4.68, "mean": 2.65}, "equal_relaxation_times": {"field along a": -1.83, "field along c": 2.81, "mean": -0.285}}, "LAK": {"equal_mean_free_paths": {"field along a": -0.83, "field along c": 3.93, "mean": 0.755}, "equal_relaxation_times": {"field along a": -5.5, "field along c": 2.16, "mean": -2.95}}, "HSE06": {"equal_mean_free_paths": {"field along a": 0.066, "field along c": 4.28, "mean": 1.47}, "equal_relaxation_times": {"field along a": -4.49, "field along c": 2.44, "mean": -2.18}}, "r²SCAN with spin–orbit coupling": {"equal_mean_free_paths": {"field along a": -0.442, "field along c": 4.29, "mean": 1.14}, "equal_relaxation_times": {"field along a": -3.23, "field along c": 2.43, "mean": -1.34}}}, "its_mean_for_equal_paths": {"sign": "All 5 methods with a value have it positive, though they share that assumption.", "range_across_methods_1e-10_m3_C": 1.9, "as_percent_of_their_mean_size": 130.0, "equal_times_give_the_opposite_sign_in": ["r²SCAN", "PBEsol", "LAK", "HSE06", "r²SCAN with spin–orbit coupling"]}, "by_band_in_r²SCAN_for_equal_paths": {"about": "The bands near the Fermi level, upwards in energy, but for those with next to no part. Two that a screw axis sticks together on a face of the zone count as one.", "bands": [{"percent_of_the_conductivity": 29.5, "part_of_the_mean_Hall_coefficient_1e-10_m3_C": 0.697}, {"percent_of_the_conductivity": 63.0, "part_of_the_mean_Hall_coefficient_1e-10_m3_C": 7.21}, {"percent_of_the_conductivity": 7.5, "part_of_the_mean_Hall_coefficient_1e-10_m3_C": -6.63}]}, "magnetoresistance": {"about": "The rise of the resistivity in a field, in % and to no finer than 0.001, for equal paths. It depends only on the field times the path. A mean is over fields and currents along x, y and z. These values have no lab check.", "transverse_mean": {"r²SCAN": {"100 T nm": 1.9, "1000 T nm": 60.0}, "PBEsol": {"100 T nm": 1.5, "1000 T nm": 54.0}, "LAK": {"100 T nm": 1.6, "1000 T nm": 56.0}, "HSE06": {"100 T nm": 1.4, "1000 T nm": 54.0}, "r²SCAN with spin–orbit coupling": {"100 T nm": 2.5, "1000 T nm": 86.0}}, "longitudinal_mean": {"r²SCAN": {"100 T nm": 0.29, "1000 T nm": 5.4}, "PBEsol": {"100 T nm": 0.21, "1000 T nm": 4.3}, "LAK": {"100 T nm": 0.28, "1000 T nm": 5.2}, "HSE06": {"100 T nm": 0.22, "1000 T nm": 4.3}, "r²SCAN with spin–orbit coupling": {"100 T nm": 0.27, "1000 T nm": 4.9}}, "in_r²SCAN_at_100_T_nm": {"field along x": {"current along x": 0.19, "current along y": 0.64, "current along z": 4.5}, "field along y": {"current along x": 0.63, "current along y": 0.21, "current along z": 4.5}, "field along z": {"current along x": 0.45, "current along y": 0.45, "current along z": 0.47}}}, "Fermi_surface": {"r²SCAN": {"rho_lambda_1e-16_ohm_m2": {"along a": 16.1, "along c": 77.1, "mean": 21.8}, "mean_speed_1e5_m_s": 6.51, "ballistic_conductance_1e15_S_m2": {"(0001)": 0.134, "(10-10)": 0.42, "(11-20)": 0.398, "(10-11)": 0.414}}, "PBEsol": {"rho_lambda_1e-16_ohm_m2": {"along a": 16.2, "along c": 72.6, "mean": 21.8}, "mean_speed_1e5_m_s": 6.01, "ballistic_conductance_1e15_S_m2": {"(0001)": 0.142, "(10-10)": 0.418, "(11-20)": 0.396, "(10-11)": 0.413}}, "LAK": {"rho_lambda_1e-16_ohm_m2": {"along a": 16.0, "along c": 73.3, "mean": 21.6}, "mean_speed_1e5_m_s": 6.72, "ballistic_conductance_1e15_S_m2": {"(0001)": 0.134, "(10-10)": 0.421, "(11-20)": 0.4, "(10-11)": 0.417}}, "HSE06": {"rho_lambda_1e-16_ohm_m2": {"along a": 16.1, "along c": 75.4, "mean": 21.9}, "mean_speed_1e5_m_s": 7.52, "ballistic_conductance_1e15_S_m2": {"(0001)": 0.134, "(10-10)": 0.417, "(11-20)": 0.395, "(10-11)": 0.412}}, "r²SCAN with spin–orbit coupling": {"rho_lambda_1e-16_ohm_m2": {"along a": 16.1, "along c": 80.4, "mean": 21.9}, "mean_speed_1e5_m_s": 6.48, "ballistic_conductance_1e15_S_m2": {"(0001)": 0.13, "(10-10)": 0.418, "(11-20)": 0.397, "(10-11)": 0.413}}}, "at_0_K": {"Hall_coefficient_1e-10_m3_C": {"r²SCAN": {"equal_mean_free_paths": {"field along a": -1.23, "field along c": 4.42, "mean": 0.652}, "equal_relaxation_times": {"field along a": -4.62, "field along c": 2.49, "mean": -2.25}}}, "largest_change_of_a_component_with_finer_meshes_and_sheets_in_r²SCAN": {"equal_mean_free_paths": {"1e-10_m3_C": 0.005, "percent_of_the_largest_component": 0.1}, "equal_relaxation_times": {"1e-10_m3_C": 0.004, "percent_of_the_largest_component": 0.1}}}, "copper_calculated_likewise": {"Hall_coefficient_at_295_K_1e-10_m3_C": {"with_the_phonons'_scattering": {"r²SCAN": -0.399, "PBEsol": -0.389, "RPBE": -0.477}, "equal_mean_free_paths": {"r²SCAN": -0.357, "PBEsol": -0.358, "LAK": -0.35, "HSE06": -0.375}, "equal_relaxation_times": {"r²SCAN": -0.452, "PBEsol": -0.453, "LAK": -0.444, "HSE06": -0.472}}, "transverse_magnetoresistance_at_100_T_nm_percent": {"r²SCAN": 0.027, "PBEsol": 0.027, "LAK": 0.027, "HSE06": 0.028}}, "structure_in_r²SCAN": {"conventional_cell": {"lengths_A": [3.3631, 3.3631, 15.0372], "angles_deg": [90.0, 90.0, 120.0]}, "primitive_vectors_A": [[3.3631, 0.0, 0.0], [-1.6815, 2.9125, 0.0], [0.0, 0.0, 15.0372]], "fractional_sites": [["Zr", 0.3333, 0.6667, 0.5823], ["Zr", 0.6667, 0.3333, 0.0823], ["Zr", 0.6667, 0.3333, 0.4177], ["Zr", 0.3333, 0.6667, 0.9177], ["In", 0.3333, 0.6667, 0.25], ["In", 0.6667, 0.3333, 0.75], ["C", 0.0, 0.0, 0.0], ["C", 0.0, 0.0, 0.5]]}, "notes_on_the_results": {"doubts": ["In HSE06 the program warned of a possible lower state, with a gap or unpaired spins, though true metals can get that warning too. None was searched for.", "The mean Hall coefficient's sign depends on the scattering: r²SCAN's for equal paths is the opposite of that for equal times, and so may be wrong.", "In r²SCAN its bands' parts of the mean Hall coefficient for equal paths nearly cancel, so unequal scattering could change even its sign.", "In r²SCAN its ρλ differs 4.8-fold between directions, so a polycrystal's Hall coefficient can lie far from this mean."]}, "run_times": ["r²SCAN relaxation of the crystal, with a search for lower electronic states, in our DFT code (8 atoms): 48 s on 32 vCPUs (AMD EPYC).", "r²SCAN Fermi sheets at 295 K, with their orbits in a magnetic field, in our DFT code (8 atoms): 159 s on 16 vCPUs (Intel Xeon).", "r²SCAN Fermi sheets at 0 K, with their orbits in a magnetic field, in our DFT code, 2 runs (8 atoms): 14 to 15 s each on 16 vCPUs (AMD EPYC 9R45, Intel Xeon).", "PBEsol Fermi sheets at 295 K, with their orbits in a magnetic field, in our DFT code (8 atoms): 43 s on 16 vCPUs (AMD EPYC).", "LAK Fermi sheets at 295 K, with their orbits in a magnetic field, in our DFT code (8 atoms): 52 s on 16 vCPUs (AMD EPYC).", "HSE06 Fermi sheets at 295 K, with their orbits in a magnetic field, in our DFT code (8 atoms): 131 s on 16 vCPUs (AMD EPYC 9755).", "r²SCAN with spin–orbit coupling Fermi sheets at 295 K, with their orbits in a magnetic field, in our DFT code (8 atoms): 127 s on 16 vCPUs (Intel Xeon).", "r²SCAN phonons and their Hall coefficient, in our DFT code (8 atoms): 2,881 s on 32 vCPUs (AMD EPYC 9755)."]}